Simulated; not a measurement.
{"formula": "Mn5Si", "space_group": "Amm2", "property": "magnetic moments under pressure", "method": {"name": "r²SCAN, from cells of slightly less and more volume with the shape and atoms relaxed, at 0 K", "program": "dft", "known_error": "In our tests of r²SCAN on three strongly magnetic metals, the net moment's fall with pressure was within 12% of the measured one in two of them, but three times too small in YFe₂, and in 29 crystals whose d ln m/d ln V was 1 or more, another meta-GGA found no magnetic order in half, and typically differed by a factor of two in the rest."}, "notes": ["r²SCAN can give V, Cr or Mn moments that are too large, or that the real metal lacks, and may then make it far too soft. In one test, on ten metals in which a third or more of the atoms were of those elements and had at least 1 μB, three bulk moduli were 24 to 43% below the measured ones, and the rest within 18%.", "The remaining notes are on the crystal's structure and ground state.", "r²SCAN can give a metal moments that are too large, or that the real one lacks, and can choose the wrong order.", "r²SCAN's large moments on Mn made several metals' volumes over 5% too large in our tests."], "caution": "The crystal's structure or ground state is in some doubt; see the notes after the results.", "structure": {"cell": {"a": 3.826, "b": 3.836, "c": 10.795}, "sites": [["Mn", "2a", 0, 0, 0], ["Mn", "2a", 0, 0, 0.3249], ["Mn", "2a", 0, 0, 0.6593], ["Mn", "2b", 0.5, 0, 0.499], ["Mn", "2b", 0.5, 0, 0.8277], ["Si", "2b", 0.5, 0, 0.1721]], "relaxed_in": "r²SCAN", "starting_structure": "a calculated one from the Alexandria database"}, "values": {"log_moment_slope_with_log_volume": 0.95, "hydrostatic_bulk_modulus_GPa": 90.9}, "ground_state": {"method": "r²SCAN", "program": "dft", "energy_above_hull_meV_per_atom": 44, "magnetic_order": "ferrimagnetic"}, "notes_on_the_results": {"notes": ["With 2% less and more volume (steps of 0.02 in ln V), and the shape and atoms relaxed, in the same magnetic order, the pressure changes by +1.84 and −1.79 GPa, which is a bulk modulus of 90.9 GPa. Each 1% of volume changes a by 0.27%, b by 0.29% and c by 0.44%.", "The integral of the spin density's size, which is 2.94 μB per atom, changes by −1.99% when squeezed and by +1.81% when stretched, so d ln m/d ln V is 0.95. The net moment changes by −0.010 and +0.041 μB per formula unit.", "The remaining notes are on the crystal's structure and ground state.", "The crystal's relaxation moved far from the starting structure.", "The crystal's relaxation began in space group P-62m with 6 atoms in the primitive cell, and didn't keep that symmetry.", "Against the structure on which the magnetic orders were first compared, the lowest one's relaxation strains the crystal by up to 29.9% and shifts atoms by up to 0.46 Å."]}, "run_times": {"this_property": ["r²SCAN relaxation in a fixed cell, 7 runs (6 atoms, 1,078 k-points, spin-polarised): from 25 s (1 step) to 54 s (4 steps) on 16 vCPUs (AMD EPYC), summing to 4.5 min."]}}